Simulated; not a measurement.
{"formula": "Pr2ZrSe5", "space_group": "Pnma", "property": "orbital make-up of the electronic states", "method": {"name": "r²SCAN, with Löwdin's projections of the states", "program": "our DFT code", "known_error": "In our tests on 61 crystals, our DFT code and VASP agreed within 0.05 eV on a centre and 1 point on a share nine times in ten, but another choice of orbitals often changes a share by 10 to 60% of itself, and typically moves a centre by 0.1 eV, or by 0.3 for an early metal's d and 0.7 for a metal's p."}, "notes": ["Our DFT code projects the states on free atoms' orbitals, made orthogonal by Löwdin's method, and our own script averages over energy, so counts and shares are approximate.", "A shell's centre is the mean energy of the middle 80% of its filled states, over all its element's atoms, and its marks are the means around their 10% and 90% points. Its count includes its share of the bonds, so a formally empty shell has one too.", "Energies are from the valence-band top, and states are counted down to −17 eV. A shell may have gaps between its marks, so its centre is a mean and needn't be a level. Weight in a distant band can pull a mark far out, and the centre too.", "The shares of the highest filled and the lowest empty state are means over any states that are degenerate with them. Those within 0.3 eV can differ, since a flatter band nearby can outweigh that state.", "The rest of the states lies in shells that aren't named, such as most elements' outer s, or in no orbital, as between the atoms. Most metals' empty p shells aren't projected on, so their neighbours' counts and shares take in part of that weight.", "The d shell of Pr is wide enough to take in part of the neighbours' states, so its weight in the filled states can be too high.", "These states are calculated without spin–orbit coupling, which would split Se 4p.", "The remaining notes are on the crystal's structure and ground state.", "Pr is calculated as trivalent, with its 4f electrons held in the core, so their moment and levels are left out. Its PAW file is pslibrary's, regenerated with an added f projector that was set by agreement with VASP."], "structure": {"cell": {"a": 12.275, "b": 8.377, "c": 7.776}, "sites": [["Pr", "8d", 0.1771, 0.0024, 0.0338], ["Zr", "4c", 0.4926, 0.25, 0.077], ["Se", "4c", 0.2062, 0.25, 0.321], ["Se", "4c", 0.3176, 0.25, 0.8412], ["Se", "4c", 0.4953, 0.25, 0.4441], ["Se", "8d", 0.0859, 0.0364, 0.6647]], "relaxed_in": "r²SCAN", "starting_structure": "a calculated one from the Materials Project"}, "values": {"filled_shells": {"Pr 5d": {"electrons_per_atom": 1.8, "centre_eV": null, "lower_mark_eV": null, "upper_mark_eV": -1.2}, "Zr 4d": {"electrons_per_atom": 2.6, "centre_eV": null, "lower_mark_eV": null, "upper_mark_eV": -1.1}, "Se 4p": {"electrons_per_atom": 4.6, "centre_eV": -2.53, "lower_mark_eV": -4.3, "upper_mark_eV": -0.9}}, "shares_within_0.3_eV_of_the_valence_band_top_percent": {"Se 4p": 90, "Zr 4d": 4, "Pr 5d": 3, "the rest": 3}, "shares_within_0.3_eV_of_the_conduction_band_bottom_percent": {"Pr 5d": 66, "Zr 4d": 15, "Se 4p": 10, "the rest": 8}, "shares_of_the_highest_filled_state_percent": {"Se 4p": 94, "Pr 5d": 2, "Zr 4d": 1, "the rest": 2}, "shares_of_the_lowest_empty_state_percent": {"Pr 5d": 76, "Se 4p": 9, "Zr 4d": 7, "the rest": 8}}, "ground_state": {"method": "r²SCAN", "program": "our DFT code", "energy_above_hull_meV_per_atom": 0, "magnetic_order_without_4f_moments": "none"}, "notes_on_the_results": {"notes": ["Part of Pr 5d lies far down, among the s bands, which pull its lower mark down to −10.7 eV, and can pull its centre too, which comes out at −3.36 eV, so neither is given as a value.", "Part of Zr 4d lies far down, among the s bands, which pull its lower mark down to −8.7 eV, and can pull its centre too, which comes out at −2.89 eV, so neither is given as a value.", "The remaining notes are on the crystal's structure and ground state.", "At its size, the gap in r²SCAN is typically 20 to 40% too narrow, by our tests, and can be under half the real one."]}, "run_times": {"this_property": ["Our DFT code, r²SCAN single point with density of states (32 atoms, 36 k-points, 245-point k-mesh for the density of states): 3.9 min on 16 vCPUs (AMD EPYC)."]}}